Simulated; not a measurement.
{"formula": "Cs4SbBr", "space_group": "C2/c", "property": "electric field gradients and quadrupole couplings", "method": {"name": "r²SCAN+rVV10", "program": "dft", "known_error": "In our tests on 74 crystals, 83 quadrupole couplings of various elements lay typically 10% from the measured ones, and within 25% four times in five, though small ones can be far off."}, "notes": ["The gradients are for atoms at rest. Vzz is the tensor's principal value of largest size. A coupling is the size of eQVzz/h, for the isotope's tabulated quadrupole moment Q (Stone, IAEA, INDC(NDS)-0833, 2021). A site's number counts its element's sites in the structure's order.", "Spin–orbit coupling is left out, which can move the gradients at and beside Sb. In our tests it moved some heavy elements' by next to nothing, and Bi's in Bi₂Se₃ by over half."], "caution": "The crystal's structure or ground state is in some doubt; see the notes after the results.", "structure": {"cell": {"a": 10.867, "b": 16.473, "c": 7.6, "beta": 115.39}, "sites": [["Cs", "8f", 0.1214, 0.1742, 0.0821], ["Cs", "8f", 0.1943, 0.4366, 0.3082], ["Sb", "4e", 0, 0.6381, 0.25], ["Br", "4e", 0, -0.0035, 0.25]], "relaxed_in": "r²SCAN+rVV10", "starting_structure": "a calculated one from the Alexandria database"}, "values": {"sites": {"Cs1": {"Vzz_1e21_V_per_m2": 10.2, "asymmetry": 0.73, "isotope": "133Cs", "quadrupole_coupling_size_MHz": 0.849, "highest_NQR_line_MHz": 0.172}, "Cs2": {"Vzz_1e21_V_per_m2": -5.22, "asymmetry": 0.7, "isotope": "133Cs", "quadrupole_coupling_size_MHz": 0.433, "highest_NQR_line_MHz": 0.088}, "Sb": {"Vzz_1e21_V_per_m2": 12.1, "asymmetry": 0.27, "isotope": "121Sb", "quadrupole_coupling_size_MHz": 158, "highest_NQR_line_MHz": 46.8}, "Br": {"Vzz_1e21_V_per_m2": -7.32, "asymmetry": 0.03, "Vzz_axis": "along c (towards a neighbouring Br)", "isotope": "79Br", "quadrupole_coupling_size_MHz": 54.6, "highest_NQR_line_MHz": 27.3}}}, "ground_state": {"method": "r²SCAN+rVV10", "program": "dft", "energy_above_hull_meV_per_atom": 66, "magnetic_order": "none"}, "notes_on_the_results": {"notes": ["By Löwdin's projections, Br's p orbital along the axis of Vzz holds 1.83 electrons, and the two across it 1.78 each on average. These counts move charge from anions to cations, so they compare only between sites with like neighbours, and to about 0.03 electron. In our tests an imbalance of under 0.2 electron followed the gradient poorly.", "The remaining notes are on the crystal's structure and ground state.", "The crystal's relaxation moved far from the starting structure.", "In r²SCAN+rVV10, a gap as narrow as this crystal's is often half the real one, or less."]}, "run_times": {"this_property": ["r²SCAN+rVV10 single point with electric field gradients (12 atoms, 60 k-points): 17 s on 16 vCPUs (Intel Xeon).", "r²SCAN+rVV10 single point (12 atoms, 60 k-points): 22 s on 16 vCPUs (Intel Xeon).", "Together these used 10 vCPU-minutes."]}}